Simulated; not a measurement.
{"formula": "C12H13IN2O4", "space_group": "P2_1", "property": "band gap", "method": {"name": "HSE06, without phonons or spin–orbit coupling, but for the values that name the coupling", "program": "dft", "known_error": ""}, "notes": ["The change that spin–orbit coupling makes to the gap is from HSE06 made self-consistent with it.", "Coordinates of k are in the reciprocal axes of the conventional cell."], "structure": {"cell": {"a": 4.416, "b": 17.842, "c": 8.278, "beta": 93.54}, "sites": [["C", "2a", 0.0294, 0, 0.0726], ["C", "2a", 0.0706, 0.3759, 0.472], ["C", "2a", 0.084, 0.0697, 0.1489], ["C", "2a", 0.0651, 0.6338, 0.9113], ["C", "2a", 0.1004, 0.2755, 0.6552], ["C", "2a", 0.1166, 0.7369, 0.4348], ["C", "2a", 0.1757, 0.4962, 0.0626], ["C", "2a", 0.1477, 0.8405, 0.6237], ["C", "2a", 0.2029, 0.9322, 0.1275], ["C", "2a", 0.2512, 0.7685, 0.579], ["C", "2a", 0.2685, 0.6292, 0.0449], ["C", "2a", 0.3223, 0.5601, 0.1199], ["H", "2a", 0.0181, 0.6872, 0.8534], ["H", "2a", 0.158, 0.4308, 0.444], ["H", "2a", 0.1718, 0.3243, 0.0066], ["H", "2a", 0.2114, 0.4425, 0.1219], ["H", "2a", 0.2063, 0.2544, 0.7676], ["H", "2a", 0.1845, 0.6818, 0.3961], ["H", "2a", 0.2391, 0.8672, 0.7338], ["H", "2a", 0.3589, 0.3734, 0.6767], ["H", "2a", 0.3698, 0.0239, 0.2924], ["H", "2a", 0.3845, 0.6795, 0.0887], ["H", "2a", 0.5235, 0.3223, -0.0101], ["H", "2a", 0.4537, 0.2554, 0.2223], ["H", "2a", 0.4776, 0.1793, 0.355], ["O", "2a", 0.1636, 0.8718, 0.051], ["O", "2a", 0.2818, 0.0761, 0.2782], ["O", "2a", 0.3523, 0.293, 0.0274], ["O", "2a", 0.3912, 0.9396, 0.2497], ["N", "2a", 0.192, 0.3439, 0.6088], ["N", "2a", 0.4669, 0.733, 0.6687], ["I", "2a", 0.4028, 0.0557, 0.6638]], "relaxed_in": "r²SCAN+rVV10", "starting_structure": "a measured one from the Crystallography Open Database"}, "values": {"band_gap_eV": 3.53, "gap_type": "indirect", "valence_top_at": "zone-boundary point k = (0.5, 0, 0)", "conduction_bottom_at": "Γ", "least_direct_gap_eV": 3.92, "least_direct_gap_at": "zone-boundary point k = (0.5, 0, 0)", "band_gap_with_spin_orbit_eV": 3.52, "least_direct_gap_with_spin_orbit_eV": 3.9}, "ground_state": {"method": "r²SCAN+rVV10", "program": "dft", "energy_above_hull_meV_per_atom": 196, "band_gap_eV": 2.79, "band_gap_with_spin_orbit_eV": 2.78, "magnetic_order": "none"}, "run_times": {"this_property": ["HSE06 single point with band energies (64 atoms, 18 k-points, bands at 6 k-points): 33 s on 32 vCPUs (AMD EPYC).", "HSE06 single point (64 atoms, 8 k-points): 13 s on 32 vCPUs (AMD EPYC).", "HSE06+SOC single point (64 atoms, 8 k-points): 92 s on 32 vCPUs (AMD EPYC).", "Together these used 74 vCPU-minutes."]}}